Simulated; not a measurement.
{"material": "amorphous Si₇₃Ba₂₁Y₆ oxynitride with 60% N", "family": "silicate glasses and oxynitrides", "design": {"base": "Si", "second": "Ba", "second_percent": 21, "third": "Y", "third_percent": 6, "fourth": null, "fourth_percent": 0, "nitrogen": 60}, "nominal_atomic_percent": {"Ba": 8.92, "N": 34.51, "O": 23.01, "Si": 31.01, "Y": 2.55}, "method": "One cell of this glass, which learned potentials quenched from the melt and DFT then relaxed. One cell's values scatter about the glass's. Springs kept the hot anions from pairing. So fast a quench leaves more disorder than a real glass has, and the composition may really crystallise or unmix. VASP then calculated the cells in r²SCAN+rVV10 at one k-point, without spin. A learned potential proposes how the ions follow a strain or a field, and directions in which it slides are pinned. That can leave one cell's modulus a fifth too high. The moduli are Voigt's averages, an upper bound. Neighbours are counted within 1.32 times the cation's usual distance to its three nearest anions, and their means are over the cations. The mean bond length averages each kind of bond's median. The formation energy is from the elements' crystals and molecules, with no correction. The electrons' responses are plain r²SCAN's. The spectrum is of independent electrons on a finer mesh, with the empty bands raised by HSE06's shift. Tauc's line is fitted where α is 30,000 to 200,000 per cm, and no gap is given where it ends well below the cells' lowest transitions. The index is at 633 nm, from ε∞ in a finite field, with that spectrum's dispersion.", "check_against_measurements": {"summary": "Against measurements on dense films and bulk glasses of oxides and oxynitrides, this method's mean error, and its root-mean-square error in a change, were: density 1% low and 5% (45 cases); Young's modulus 18% low and 21% (29 cases); index 1% high and 3% (34 cases); dielectric constant κ 3% low and 37% (76 cases); Tauc gap 13% low and 23% (31 cases, and 1 with no value). Over amorphous materials of all sorts, they were 1% high and 2% for 50 bond lengths, and 1% high and 13% for 53 coordination numbers. No formation energy or thermal conductivity was compared.", "properties": {"density": {"bar": "met", "least_change_taken_as_resolved": "12%"}, "Young's modulus": {"bar": "missed, with an error in a change of 21% (23% among films), against a bar of 11% and 64% for predicting no change", "least_change_taken_as_resolved": "26%"}, "refractive index": {"bar": "missed, with an error in a change of 4.1% among films, against a bar of 3.5% and 19% for predicting no change", "least_change_taken_as_resolved": "7%"}, "dielectric constant κ": {"bar": "missed, with an error in a change of 37% (45% among films), against a bar of 15% and 90% for predicting no change", "least_change_taken_as_resolved": "45%"}, "Tauc gap": {"bar": "missed, with an error in a change of 23%, against a bar of 9% and 39% for predicting no change", "least_change_taken_as_resolved": "26%"}, "mean bond length": {"bar": "missed, with an error in a change of 2.7% among films, against a bar of 2% and 22% for predicting no change", "least_change_taken_as_resolved": "4%"}, "mean coordination number": {"bar": "missed, with an error in a change of 13% (15% among films), against a bar of 10% and 69% for predicting no change", "least_change_taken_as_resolved": "17%"}}}, "atoms_in_the_cell": {"Ba": 9, "N": 35, "O": 23, "Si": 31, "Y": 3}, "density_g_per_cm3": 3.969, "youngs_modulus_gpa": 130.561, "mean_coordination": 4.953, "mean_bond_length_angstrom": 2.151, "formation_energy_ev_per_atom": -1.959, "bulk_modulus_gpa": 106.673, "shear_modulus_gpa": 50.37, "failures": [], "structure_from_the_learned_potential": {"cubic_cell_side_angstrom": 11.064, "positions_angstrom": {"Ba": [[8.859, 5.284, 3.661], [2.403, 3.2, 1.141], [3.264, 7.567, 4.356], [4.919, 5.055, 7.014], [8.66, 10.407, 7.962], [7.984, 1.534, 4.717], [2.287, 6.527, 9.206], [10.97, 2.861, 9.133], [5.31, 9.491, 8.696]], "N": [[4.732, 5.136, 3.855], [4.467, 10.591, 2.142], [9.779, 10.483, 5.598], [1.533, 0.305, 6.177], [8.74, 5.513, 8.497], [1.129, 3.148, 6.675], [4.259, 0.599, 4.75], [9.159, 5.092, 0.181], [6.008, 0.101, 6.457], [4.799, 2.428, 2.843], [3.666, 1.837, 7.143], [2.275, 9.961, 0.196], [5.096, 4.496, 1.096], [2.109, 5.884, 6.274], [9.347, 3.777, 6.17], [6.712, 6.456, 10.685], [9.015, 7.704, 9.668], [5.984, 7.243, 2.284], [7.159, 9.965, 2.633], [0.186, 0.72, 1.074], [7.266, 1.08, 9.295], [10.73, 1.745, 4.823], [8.64, 10.455, 0.258], [7.507, 3.52, 2.054], [10.911, 8.918, 0.153], [10.774, 3.45, 1.61], [1.182, 8.58, 5.929], [2.947, 3.211, 4.935], [6.925, 3.817, 10.335], [2.479, 9.363, 8.389], [7.702, 7.768, 4.537], [6.433, 1.114, 0.96], [5.959, 9.24, 0.183], [2.422, 0.832, 2.569], [8.953, 2.184, 0.066]], "O": [[0.03, 6.921, 7.837], [3.549, 0.543, 9.534], [3.711, 9.509, 6.155], [9.161, 0.97, 2.467], [4.564, 5.411, 9.527], [8.303, 7.947, 1.045], [0.478, 4.34, 4.572], [3.332, 6.496, 1.85], [10.61, 6.626, 5.288], [0.785, 0.054, 9.633], [9.921, 9.599, 2.75], [1.939, 9.254, 2.671], [10.263, 1.159, 7.545], [5.546, 2.869, 5.411], [6.004, 7.633, 6.887], [5.067, 2.685, 9.045], [5.413, 9.074, 4.394], [10.795, 6.238, 2.136], [0.891, 5.498, 0.028], [7.423, 5.578, 6.168], [2.47, 2.941, 9.499], [7.147, 3.424, 7.699], [8.722, 7.8, 6.937]], "Si": [[7.785, 0.902, 10.884], [10.695, 5.038, 1.003], [6.627, 8.461, 3.436], [2.796, 10.382, 1.777], [1.797, 4.373, 5.57], [8.724, 10.445, 2.05], [10.108, 1.923, 1.308], [9.504, 7.024, 8.168], [10.787, 3.232, 5.571], [4.801, 5.805, 2.276], [0.522, 10.478, 0.106], [4.974, 1.441, 6.09], [10.815, 0.601, 6.136], [3.607, 2.042, 8.852], [2.272, 1.937, 6.147], [8.178, 3.686, 0.497], [5.961, 10.488, 1.351], [8.315, 6.114, 10.128], [6.69, 2.634, 9.098], [8.272, 4.514, 7.156], [7.336, 7.256, 6.105], [6.63, 7.792, 0.737], [6.015, 2.836, 1.673], [0.757, 6.981, 6.278], [4.49, 3.521, 4.182], [2.136, 9.731, 6.735], [2.33, 10.494, 9.592], [4.022, 0.899, 3.112], [4.967, 10.252, 5.414], [5.685, 5.047, 10.628], [9.249, 8.778, 11.037]], "Y": [[0.403, 0.183, 3.369], [9.873, 8.58, 4.731], [1.265, 7.533, 1.352]]}}, "structure_relaxed_by_dft": {"cubic_cell_side_angstrom": 11.057, "positions_angstrom": {"Ba": [[8.867, 5.268, 3.657], [2.402, 3.193, 1.136], [3.275, 7.583, 4.342], [4.897, 5.051, 7.004], [8.638, 10.398, 7.962], [7.983, 1.522, 4.704], [2.295, 6.502, 9.211], [10.929, 2.896, 9.126], [5.292, 9.481, 8.699]], "N": [[4.731, 5.137, 3.855], [4.464, 10.584, 2.142], [9.77, 10.463, 5.602], [1.532, 0.308, 6.18], [8.749, 5.492, 8.488], [1.126, 3.158, 6.667], [4.278, 0.599, 4.75], [9.155, 5.093, 0.195], [6.007, 0.1, 6.479], [4.796, 2.424, 2.842], [3.669, 1.856, 7.144], [2.27, 9.97, 0.195], [5.101, 4.485, 1.095], [2.123, 5.882, 6.251], [9.321, 3.764, 6.149], [6.706, 6.453, 10.671], [9.011, 7.692, 9.654], [5.972, 7.245, 2.277], [7.158, 9.965, 2.634], [0.212, 0.737, 1.073], [7.276, 1.094, 9.286], [10.715, 1.737, 4.825], [8.637, 10.453, 0.256], [7.506, 3.508, 2.068], [10.899, 8.921, 0.149], [10.771, 3.451, 1.623], [1.183, 8.577, 5.918], [2.951, 3.213, 4.933], [6.94, 3.826, 10.329], [2.475, 9.351, 8.384], [7.699, 7.755, 4.527], [6.421, 1.121, 0.95], [5.957, 9.243, 0.181], [2.418, 0.832, 2.576], [8.953, 2.184, 0.074]], "O": [[0.042, 6.91, 7.829], [3.539, 0.547, 9.524], [3.707, 9.504, 6.153], [9.17, 0.96, 2.465], [4.564, 5.394, 9.513], [8.295, 7.95, 1.035], [0.466, 4.331, 4.562], [3.32, 6.486, 1.847], [10.613, 6.609, 5.28], [0.777, 0.055, 9.615], [9.923, 9.579, 2.745], [1.928, 9.254, 2.673], [10.243, 1.165, 7.546], [5.552, 2.873, 5.404], [5.994, 7.641, 6.878], [5.06, 2.679, 9.078], [5.418, 9.072, 4.397], [10.799, 6.24, 2.137], [0.891, 5.481, 0.02], [7.405, 5.576, 6.165], [2.447, 2.946, 9.486], [7.113, 3.435, 7.692], [8.716, 7.781, 6.929]], "Si": [[7.784, 0.908, 10.878], [10.692, 5.034, 1.006], [6.625, 8.458, 3.43], [2.798, 10.379, 1.776], [1.794, 4.373, 5.552], [8.725, 10.429, 2.046], [10.111, 1.923, 1.309], [9.506, 7.007, 8.162], [10.774, 3.219, 5.575], [4.794, 5.797, 2.271], [0.516, 10.483, 0.101], [4.979, 1.448, 6.096], [10.803, 0.593, 6.142], [3.599, 2.049, 8.847], [2.27, 1.941, 6.149], [8.18, 3.684, 0.513], [5.956, 10.487, 1.353], [8.307, 6.098, 10.121], [6.682, 2.642, 9.101], [8.256, 4.505, 7.145], [7.329, 7.251, 6.095], [6.623, 7.788, 0.728], [6.011, 2.84, 1.676], [0.77, 6.975, 6.266], [4.489, 3.518, 4.177], [2.132, 9.727, 6.734], [2.323, 10.485, 9.583], [4.018, 0.899, 3.116], [4.973, 10.246, 5.426], [5.686, 5.039, 10.62], [9.243, 8.771, 11.016]], "Y": [[0.414, 0.176, 3.378], [9.875, 8.564, 4.726], [1.255, 7.545, 1.356]]}}, "run_times": ["melt and quench on the learned potential PET-MAD-S 1.6, 6 runs (99 to 101 atoms): 3,997 to 6,481 s each on 4 vCPUs (AMD EPYC, Intel Xeon).", "r²SCAN+rVV10 relaxation in VASP, 6 runs (99 to 101 atoms): 235 to 421 s each on 16 vCPUs (AMD EPYC, Intel Xeon).", "r²SCAN response to a field in VASP, 4 runs (99 to 101 atoms): 773 to 2,256 s each on 16 vCPUs (AMD EPYC, Intel Xeon).", "r²SCAN+rVV10 force constants in VASP, 4 runs (99 to 101 atoms): 433 to 905 s each on 16 vCPUs (AMD EPYC, Intel Xeon).", "r²SCAN+rVV10 elastic constants in VASP, 6 runs (99 to 101 atoms): 647 to 1,151 s each on 16 vCPUs (AMD EPYC, Intel Xeon).", "HSE06 levels in VASP, 4 runs (99 to 101 atoms): 155 to 219 s each on 16 vCPUs (AMD EPYC, Intel Xeon).", "r²SCAN optical spectrum in VASP, 4 runs (99 to 101 atoms): 502 to 793 s each on 16 vCPUs (AMD EPYC, Intel Xeon)."]}